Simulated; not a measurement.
{"formula": "MnZrV2O6", "space_group": "P1", "property": "electric field gradients and quadrupole couplings", "method": {"name": "r²SCAN+U (U = 1.7 eV on Mn and 1 eV on V)", "program": "dft", "known_error": "In our tests on 74 crystals, none a known magnet or with a U, 83 quadrupole couplings lay typically 10% from the measured ones, but small ones can be far off, and in four salts with nearly degenerate d orbitals Fe's Mössbauer splittings were mostly 1.6 to 3 times too large."}, "notes": ["The gradients are for atoms at rest. Vzz is the tensor's principal value of largest size. A coupling is the size of eQVzz/h, for the isotope's tabulated quadrupole moment Q (Stone, IAEA, INDC(NDS)-0833, 2021). A site's number counts its element's sites in the structure's order.", "The gradients are those of the magnetic state, whose order, uneven filling of the orbitals or slight distortion can give a site a gradient or an asymmetry that the structure's symmetry forbids. Where it makes a site's atoms differ, the largest is given. An NQR line leaves out the hyperfine field of that order, which would split it.", "The remaining notes are on the crystal's structure and ground state.", "In our tests on oxides, the gap in r²SCAN with a U missed measured ones by 0.5 eV on average, and was about as often too wide as too narrow.", "r²SCAN+U can choose the wrong magnetic order, or give one to a crystal that really has none."], "caution": "Some of these results are doubtful; see the notes after them.", "values": {"sites": {"Mn": {"Vzz_1e21_V_per_m2": 3.76, "asymmetry": 0.1, "isotope": "55Mn", "quadrupole_coupling_size_MHz": 30.0, "highest_NQR_line_MHz": 8.99}, "Zr": {"Vzz_1e21_V_per_m2": 9.41, "asymmetry": 0.11, "isotope": "91Zr", "quadrupole_coupling_size_MHz": 40.1, "highest_NQR_line_MHz": 12.0}, "V1": {"Vzz_1e21_V_per_m2": -7.44, "asymmetry": 0.31, "Vzz_axis": "at 73° to its shortest bond (to O)", "isotope": "51V", "quadrupole_coupling_size_MHz": 9.35, "highest_NQR_line_MHz": 1.98}, "V2": {"Vzz_1e21_V_per_m2": -7.35, "asymmetry": 0.38, "Vzz_axis": "towards a neighbouring O", "isotope": "51V", "quadrupole_coupling_size_MHz": 9.24, "highest_NQR_line_MHz": 1.95}, "O1": {"Vzz_1e21_V_per_m2": 2.79, "asymmetry": 0.89, "isotope": "17O", "quadrupole_coupling_size_MHz": 1.72, "highest_NQR_line_MHz": 0.465}, "O2": {"Vzz_1e21_V_per_m2": -2.99, "asymmetry": 0.93, "isotope": "17O", "quadrupole_coupling_size_MHz": 1.85, "highest_NQR_line_MHz": 0.494}, "O3": {"Vzz_1e21_V_per_m2": 3.15, "asymmetry": 0.53, "isotope": "17O", "quadrupole_coupling_size_MHz": 1.95, "highest_NQR_line_MHz": 0.557}, "O4": {"Vzz_1e21_V_per_m2": -2.31, "asymmetry": 0.97, "isotope": "17O", "quadrupole_coupling_size_MHz": 1.43, "highest_NQR_line_MHz": 0.38}, "O5": {"Vzz_1e21_V_per_m2": 2.89, "asymmetry": 0.33, "isotope": "17O", "quadrupole_coupling_size_MHz": 1.79, "highest_NQR_line_MHz": 0.526}, "O6": {"Vzz_1e21_V_per_m2": -3.26, "asymmetry": 0.43, "isotope": "17O", "quadrupole_coupling_size_MHz": 2.02, "highest_NQR_line_MHz": 0.586}}}, "structure": {"cell": {"a": 5.226, "b": 5.243, "c": 5.515, "alpha": 89.34, "beta": 117.98, "gamma": 119.82}, "sites": [["Mn", "1a", 0, 0, 0], ["Zr", "1a", 0.9984, 0.4945, 0.4847], ["V", "1a", 0.576, 0.2864, 0.8586], ["V", "1a", 0.5754, 0.7887, 0.356], ["O", "1a", 0.069, 0.4101, 0.1448], ["O", "1a", 0.0877, 0.1742, 0.6431], ["O", "1a", 0.4684, 0.8943, 0.6377], ["O", "1a", 0.4918, 0.0703, 0.1499], ["O", "1a", 0.7345, 0.5561, 0.6367], ["O", "1a", 0.7364, 0.6625, 0.1548]], "relaxed_in": "r²SCAN+U (U = 1.7 eV on Mn and 1 eV on V)", "starting_structure": "a calculated one from the Alexandria database"}, "ground_state": {"method": "r²SCAN+U", "program": "dft", "energy_above_hull_meV_per_atom": 82, "magnetic_order": "ferrimagnetic"}, "notes_on_the_results": {"notes": ["By Löwdin's projections, V1's d orbitals hold 3.27 electrons, and dxy + dx²−y² − (dxz + dyz)/2 − dz² is −0.64, with z along the axis of Vzz; V2's d orbitals hold 3.29 electrons, and dxy + dx²−y² − (dxz + dyz)/2 − dz² is −0.64, with z along the axis of Vzz. These counts move charge from anions to cations, so they compare only between sites with like neighbours, and to about 0.03 electron. A positive imbalance makes Vzz more positive, but uneven p orbitals, which aren't counted, often outweigh it.", "Where the asymmetry is near 1, Vzz's sign and axis say little.", "The remaining notes are on the crystal's structure and ground state.", "The electrons with a U may settle in several states, and this is the lowest that a search found in this cell."]}, "run_times": {"this_property": ["r²SCAN+U single point with electric field gradients (10 atoms, 7×7×7 k-mesh, spin-polarised): 53 s on 16 vCPUs (AMD EPYC).", "r²SCAN+U single point (10 atoms, 7×7×7 k-mesh, spin-polarised): 55 s on 16 vCPUs (AMD EPYC).", "Together these used 29 vCPU-minutes."]}}